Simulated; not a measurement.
{"formula": "V2Mo3Cr4", "space_group": "P-3m1", "property": "magnetic ground state among collinear orders", "method": {"name": "r²SCAN", "program": "dft", "known_error": "On metals of V to Ni other than oxides and halides in our tests, it told rightly whether a magnet has a net moment or is an antiferromagnet in 82 of 96, made strong magnets' net moments 14% too large on average, and gave moments to 13 of 22 that have no magnetic order. Its competing phases and elements may have used any of our builds. Put on one zero, their energies agreed within 0.13 meV per atom in nine of ten, but about one magnetic run in fifty ended in another state."}, "notes": ["The moments are spins alone, and a site's is that within a sphere whose radius is about 0.4 of its atom's shortest bond.", "A label such as Mo1 counts that element's sites, in the structure's order.", "r²SCAN puts the magnetic metals Cr, Fe and Co too low in energy beside many of their compounds, so one that has been made can seem unstable, most of all where that element is among its competing phases.", "Plain r²SCAN's moments in the antiferromagnetic metals that we tested were about right where the measured ones are large, but 1 to 2 μB too high where those are about 2 μB or less. Plain r²SCAN also gives moments, small or large, to many metals that have no magnetic order."], "caution": "Some of these results are doubtful; see the notes after them.", "values": {"magnetic_order": "antiferromagnetic", "kind_of_order_is_decided_in_this_method": true, "net_moment_μB_per_formula_unit": 0.0, "site_moments_μB": {"V": [1.26, -1.26], "Mo1": [0.62, -0.62], "Mo2": [0.51, -0.51], "Cr1": [1.64, -1.64], "Cr2": [1.31, -1.31]}, "list_of_orders": [{"order": "the ground state's order (spins opposed in all of the Cr2–V pairs at 2.55 Å, all at 2.58 Å, all of the Cr2–Mo1 pairs at 2.58 Å and all of the Cr1–Cr1 pairs at 2.63 Å)", "energy_meV_per_magnetic_atom": -20}, {"order": "spins opposed in all of the Cr2–V pairs at 2.55 Å, all at 2.58 Å, all of the Cr2–Mo1 pairs at 2.58 Å and none of the Cr1–Cr1 pairs at 2.63 Å (1.0 μB on V, 0.5 μB on Mo and 0.6 to 1.1 μB on Cr)", "energy_meV_per_magnetic_atom": 0}, {"order": "spins opposed in none of the Cr2–V pairs at 2.55 Å, all at 2.58 Å and all of the Cr1–Cr1 pairs at 2.63 Å (0.8 μB on V, no moment on Mo and 0.5 to 1.3 μB on Cr)", "energy_meV_per_magnetic_atom": 3.0}]}, "structure": {"cell": {"a": 4.254, "c": 7.803}, "sites": [["V", "2d", "1/3", "2/3", 0.2169], ["Mo", "1a", 0, 0, 0], ["Mo", "2d", "1/3", "2/3", 0.5591], ["Cr", "2c", 0, 0, 0.3303], ["Cr", "2d", "1/3", "2/3", 0.8903]], "relaxed_in": "r²SCAN", "starting_structure": "a calculated one from the Alexandria database"}, "ground_state": {"method": "r²SCAN", "program": "dft", "energy_above_hull_meV_per_atom": 134}, "notes_on_the_results": {"notes": ["By their coarse meshes of k-points, the list's energies can be several meV off.", "Spins are opposed in all of the Cr2–V pairs at 2.55 Å and in all at 2.59 Å.", "This is the lowest state found from 55 collinear starts. The list's distances and energies, per V or Cr atom, are from rougher runs with fewer k-points, on the structure relaxed from parallel spins. With the two compared states relaxed and with the full k-points, this state lies 23 meV per V or Cr atom below the state that parallel spins led to. Some spins of a parallel start turned over by themselves, so there is no relaxed parallel state to compare with. The list leaves out further states, from +3.6 up."]}}